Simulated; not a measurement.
{"formula": "C12H10CoKN10", "space_group": "C2/c", "property": "point defect", "of": {"defect": "C vacancy", "site_is_one_of": [["C", "8f", 0.118, 0.3494, 0.568], ["C", "8f", 0.12, 0.2228, 0.6971], ["C", "8f", 0.1248, 0.1185, 0.6311], ["C", "8f", 0.1598, 0.273, 0.0715], ["C", "8f", 0.1665, 0.0858, 0.9291], ["C", "8f", 0.1676, 0.3961, 0.9087]]}, "method": {"name": "r²SCAN+rVV10 supercell at one k-point, searched from several starting structures in PBEsol, corrected for its size, and set against HSE06's band edges", "program": "VASP 6.6.1, with our DFT code for the band edges and the permittivity, and pydefect 0.10.1 for the correction"}, "notes": ["Only the nearest neighbours are listed, so longer bonds may be left out.", "The remaining notes are on the crystal's structure and ground state.", "The gap in r²SCAN+rVV10 is typically 20 to 30% too narrow, by our tests."], "caution": "Some of these results are doubtful; see the notes after them.", "structure": {"cell": {"a": 13.161, "b": 8.715, "c": 14.898, "beta": 111.92}, "sites": [["K", "4e", 0, 0.2478, 0.25], ["Co", "4c", 0.25, 0.25, 0], ["C", "8f", 0.118, 0.3494, 0.568], ["C", "8f", 0.12, 0.2228, 0.6971], ["C", "8f", 0.1248, 0.1185, 0.6311], ["C", "8f", 0.1598, 0.273, 0.0715], ["C", "8f", 0.1665, 0.0858, 0.9291], ["C", "8f", 0.1676, 0.3961, 0.9087], ["N", "8f", 0.1077, 0.2902, 0.119], ["N", "8f", 0.1208, 0.022, 0.3871], ["N", "8f", 0.1166, 0.3649, 0.6563], ["N", "8f", 0.1208, 0.4913, 0.8541], ["N", "8f", 0.1236, 0.2004, 0.552], ["H", "8f", 0.114, 0.44, 0.5178], ["H", "8f", 0.1112, 0.467, 0.687], ["H", "8f", 0.1178, 0.2082, 0.7678], ["H", "8f", 0.1227, 0.1523, 0.4889], ["H", "8f", 0.1279, -0.0049, 0.633]], "relaxed_in": "r²SCAN+rVV10", "starting_structure": "a measured one from the Crystallography Open Database"}, "values": {"stable_charges": null, "transition_levels": null, "formation_energy_with_fermi_level_at_valence_band_top_eV": null, "formation_energy_with_fermi_level_in_mid_gap_eV": null}, "ground_state": {"method": "r²SCAN+rVV10", "program": "our DFT code", "energy_above_hull_meV_per_atom": 200, "magnetic_order": "none"}, "notes_on_the_results": {"notes": ["Charges from +2 to −2 were calculated, in a supercell of 136 atoms whose images lie 8.7 Å apart. There, at one mean-value k-point, away from Γ, VASP relaxed eleven defect structures with PBEsol, and then, with r²SCAN+rVV10, the best at each charge that the defect held. A relaxation stops, often at its first step in the second functional, once it is predicted to gain under 4 meV more in the first or 8 meV in the second, and that gain is counted. One that runs out of steps may have up to 50 meV left. The size correction (after Kumagai and Oba) uses a static permittivity of 3.7 to 4.8 by axis. Of the six sites that C has, only three were calculated.", "The band edges are HSE06's, by our DFT code, 5.9 eV apart. Aligned by the mean electrostatic potential, HSE06's valence-band top lies 0.50 eV below r²SCAN+rVV10's, and its conduction-band bottom 0.96 eV above r²SCAN+rVV10's, whose gap is 4.40 eV with the supercell's settings. Unless it is said below, a deep level stays put while those edges move, so its depth changes by that edge's shift.", "The defect's levels aren't settled, since at a charge of +2, −1 and −2 a run didn't finish or didn't settle.", "The study goes on without counting those runs of the defect, so none of the numbers below is settled. That leaves no calculated state at a charge of +2, −1 and −2, though one there may be stable. It may lie far lower, so any formation energy below may be far too high, and any charge beyond those that were calculated is a guess. The states that are counted give no level in the gap.", "At a charge of 0, one H atom nearby moves 1.0 Å, and then has 1 N at 1.03 Å, while 2 other H atoms move 0.5 to 0.6 Å.", "Formation energy, not settled: 1.13 eV with the Fermi level in mid-gap (1.13 eV at the valence-band top and 1.13 eV at the conduction-band bottom), with a chemical potential, counted from the element at 0 K, of 0.00 eV for C, in equilibrium with elemental C and solid C₃H₆N₆. By these energies the crystal can't form from H₂ and N₂ at 1000 K and 1 bar (−0.71 eV for H and −1.03 eV for N), so, of the growths that its competing phases allow, the one that needs the least of those gases is taken, whether or not it is the best. These energies put the crystal 200 meV per atom above its competing phases of other formulas, so it is taken as level with them, which narrows the chemical potentials' range or fixes them.", "At a charge of +2, −1 and −2 at least one starting structure didn't settle, or rearranged the whole cell, and is left out. It didn't settle on every site, so a lower one may have been missed."], "on_the_method": {"known_error": "This sort of defect wasn't checked systematically, but donors' levels deeper than 0.1 eV were 0.4 eV from measured ones on average, and anion vacancies' 0.6 eV; formation energies were 0.5 eV off for Schottky and Frenkel pairs, nearly all in halides, and a like calculation of neutral oxygen vacancies was 0.8 eV off."}}, "run_times": {"this_property": ["Our DFT code, r²SCAN single point, 2 runs (68 atoms): 10 s (15 k-points) and 19 s (63 k-points) on 16 vCPUs (AMD EPYC).", "Our DFT code, r²SCAN single point with band energies, 3 runs (68 atoms): from 25 s (15 k-points, bands at 53 k-points) to 26 s (30 k-points, bands at 4 k-points) on 16 vCPUs, summing to 77 s.", "Our DFT code, HSE06 single point with band energies (68 atoms, 9 k-points, bands at 3 k-points): 3.1 min on 32 vCPUs (Intel Xeon).", "Our DFT code, r²SCAN DFPT Γ-point phonons, permittivity and Born charges with their ground state (68 atoms, 15 k-points, further k-points of its own for the field's response): 2.6 min on 16 vCPUs (AMD EPYC).", "pydefect, finite-size charge corrections, 3 runs: 2 to 3 s each on 4 vCPUs, summing to 7 s.", "Its runs, timed or not, include those on the perfect crystal, and any on an element, but not those behind its hull of competing phases."]}}